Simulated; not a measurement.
{"formula": "CuZn2AlS4", "space_group": "I-42m", "property": "point defect", "of": {"defect": "Dy on Cu's site"}, "method": {"name": "HSE06 supercell at one k-point, with the atoms held where r²SCAN left them after a search in PBEsol, and corrected for its size, with the 4f electrons of Dy held in the core, as many as Dy³⁺ has", "program": "VASP 6.6.1, with our DFT code for the band gap and the permittivities, and pydefect 0.10.1 for the correction", "known_error": "This sort of defect wasn't checked systematically, but donors' levels deeper than 0.1 eV were 0.3 eV from measured ones on average, and anion vacancies' 0.5 eV; any level at which the 4f shell of Dy gains or loses an electron is missing, and so is any charge that needs one."}, "notes": ["Only the nearest neighbours are listed, so longer bonds may be left out.", "The remaining notes are on the crystal's structure and ground state.", "r²SCAN puts Cu's and Ag's filled d levels too high, so such a compound's gap is typically 0.6 to 1.1 eV too narrow, and can close."], "caution": "Some of these results are doubtful; see the notes after them.", "values": {"host_band_gap_eV": 3.08, "stable_charges": [2, 0, -2], "further_charges_may_be_stable": true, "transition_levels": [{"charges": "+2/0", "above_valence_band_eV": 2.25, "below_conduction_band_eV": 0.83}, {"charges": "0/-2", "above_valence_band_eV": 3.03, "below_conduction_band_eV": 0.05}]}, "structure": {"cell": {"a": 5.343, "c": 10.63}, "sites": [["Cu", "2a", 0, 0, 0], ["Zn", "4d", 0, 0.5, 0.25], ["Al", "2b", 0, 0, 0.5], ["S", "8i", 0.2463, 0.2463, 0.3786]], "relaxed_in": "r²SCAN", "starting_structure": "a calculated one, made by putting other elements into a structure from the Materials Project or the Crystallography Open Database and relaxing it with the learned potential PET-OMat"}, "ground_state": {"method": "r²SCAN", "program": "our DFT code", "energy_above_hull_meV_per_atom": 1, "magnetic_order": "none"}, "notes_on_the_results": {"notes": ["Charges from +2 to −4 were calculated, in a supercell of 48 atoms whose images lie 10.0 Å apart. There, at one mean-value k-point, away from Γ, VASP relaxed 26 defect structures with PBEsol, and then, with r²SCAN, the best at each charge that the defect held. A relaxation stops, often at its first step in the second functional, once it is predicted to gain under 4 meV more in the first or 8 meV in the second, and that gain is counted. One that runs out of steps may have up to 50 meV left. The size correction (after Kumagai and Oba) uses a static permittivity of 8.3.", "VASP then ran HSE06 on five of the defect's structures and on the perfect cell, with the atoms held. Those are the states that were stable in r²SCAN or might become so, and the hybrid hasn't tested any other charge. The valence-band top is the perfect cell's highest level, moved by r²SCAN's step from its k-point to the true top, and the gap of 3.1 eV is HSE06's by our DFT code.", "As the Fermi level rises through the gap, the defect's charge goes from +2 to 0, then −2. (+2/0) lies 2.25 eV above the valence-band top and 0.83 eV below the conduction-band bottom. It takes more than one electron at once, but there the charge +1 lies 0.01 eV higher, so near that a negative U isn't shown. (0/−2) lies 3.03 eV above the valence-band top and 0.05 eV below the conduction-band bottom. It takes more than one electron at once (negative U), and there the charge −1 lies 0.11 eV higher.", "Counting from the valence-band top, the study from r²SCAN's energies, in the same gap, has (+2/0) at 2.21 eV; (0/−2) at 2.98 eV.", "At a charge of +2, it has 4 S at 2.56 Å, where Cu had 4 S at 2.31 Å. At a charge of 0, it has 4 S at 2.56 to 2.69 Å and 1 Zn at 2.82 Å, where Cu had 4 S at 2.31 Å, and lies 0.3 Å off the site, and one Zn atom has moved 1.1 Å towards the defect's site. At a charge of −2, it has 4 S at 2.57 to 2.69 Å and 3 Zn at 2.80 to 3.11 Å, where Cu had 4 S at 2.31 Å, and lies 0.3 Å off the site, and one Zn atom has moved 1.1 Å towards the defect's site.", "The 4f electrons of Dy are held in the core, so any band edge, level or trapping that they would bring is left out. That near the conduction-band bottom, and at so high a charge, (0/−2) may not lie in the gap at all, given the error of the correction for the cell's size.", "HSE06 often makes so wide a gap too narrow, by a few tenths of an eV or, in the widest, by over 2 eV, so levels may lie further from one edge or both than is given, and one just inside the true gap may be missed."]}, "run_times": {"this_property": ["Our DFT code, r²SCAN single point (8 atoms, 75 k-points): 4 s on 4 vCPUs (AMD EPYC).", "Our DFT code, HSE06 single point (8 atoms, 75 k-points): 24 s on 16 vCPUs (AMD EPYC).", "Our DFT code, r²SCAN single point with band energies (8 atoms, 147 k-points, bands at 4 k-points): 7 s on 4 vCPUs (AMD EPYC).", "Our DFT code, r²SCAN DFPT Γ-point phonons, permittivity and Born charges with their ground state (8 atoms, 5×5×5 k-mesh, further k-points of its own for the field's response): 45 s on 4 vCPUs (AMD EPYC 9R45).", "pydefect, finite-size charge corrections, 31 runs: 2 to 3 s each on 4 vCPUs, summing to 68 s.", "Its runs, timed or not, include those on the perfect crystal, and the semilocal search for the defect's structures."]}}